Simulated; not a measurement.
{"formula": "ScCoCuIn", "space_group": "F-43m", "property": "optical response and colour of a metal", "method": {"name": "r²SCAN", "program": "dft", "known_error": "In our tests on 21 metals, its reflectance near 633 nm missed the measured one by 4 percentage points in the median, but by 19 to 28 in copper, TiN and AuAl₂, and in an earlier test by 38 in VN."}, "notes": ["The spectrum is that of independent particles, without local fields or spin–orbit coupling. The free electrons' damping isn't calculated, but taken as 0.1 eV. The transitions between bands are smeared by 0.1 eV, and their lifetimes, which would smooth peaks and dips, are left out.", "A reflectance is a flat surface's at normal incidence, and the colour is that of its mirror reflection in daylight. They and ε are means over polarisations. The film is free-standing and has that mean ε, and the sunlight is AM1.5G. The sphere is far smaller than the wavelength, and a value for a range is a mean over photon energy. The dip is the lowest clear local minimum from 390 to 750 nm, and its place is only rough.", "The lowest plasmon is taken as the first energy at which ε₁ rises through zero with an ε₂ under 2, or under 5 if that zero is sharp. The strongest peak of energy loss can lie far higher. Over 8 eV ε₁ often grazes zero, so the plasmon can be many eV wide, and another zero could have counted. Its energy hasn't been tested against measurement.", "The remaining notes are on the crystal's structure and ground state.", "r²SCAN puts the magnetic metals Cr, Fe and Co too low in energy beside many of their compounds, so one that has been made can seem unstable, most of all where that element is among its competing phases.", "r²SCAN can give a metal moments that are too large, or that the real one lacks, and can choose the wrong order."], "caution": "Some of these results are doubtful; see the notes after them.", "structure": {"cell": {"a": 6.35}, "sites": [["Sc", "4a", 0, 0, 0], ["Co", "4c", 0.25, 0.25, 0.25], ["Cu", "4d", 0.75, 0.75, 0.75], ["In", "4b", 0.5, 0.5, 0.5]], "relaxed_in": "r²SCAN", "starting_structure": "a calculated one from the Open Quantum Materials Database"}, "values": {"unscreened_plasma_energy_of_free_electrons_eV": 3.66, "lowest_plasmon_eV": 13.33, "interband_onset_eV": null, "reflectance_percent": {"450 nm": 43, "550 nm": 42, "633 nm": 49, "650 nm": 49}, "permittivity_at_633_nm": {"ε1": -0.41, "ε2": 14}, "dip_in_reflectance": {"wavelength_nm": 400, "reflectance_percent": 36}, "interband_ε2": {"0.5 eV": 42, "0.75 eV": 53, "1 eV": 41, "1.25 eV": 25, "1.5 eV": 17, "2 eV": 13, "3 eV": 9.7, "5 eV": 11}, "plasmonic_quality_−ε1/ε2_at_633_nm": 0.03, "colour_CIELAB": {"L*": 72, "a*": 5, "b*": 1, "C*": 5}, "sunlight_absorbed_by_an_opaque_piece_percent": 46, "daylight_through_a_10_nm_film_percent": 35, "width_of_hyperbolic_range_eV": null, "absorption_of_a_small_sphere_in_water_um2_per_um3": {"400 to 700 nm": 18, "700 to 1350 nm": 6.7}, "mean_interband_ε2_from_800_to_2500_nm": 36}, "ground_state": {"method": "r²SCAN", "program": "dft", "energy_above_hull_meV_per_atom": 46, "magnetic_order": "antiferromagnetic"}, "notes_on_the_results": {"notes": ["The free electrons' plasma energy is 3.66 eV (3.8 along c, 3.6 nearly perpendicular to the ac plane and 3.6 at 8° from a). The mean ε₁ first rises through zero at 0.56 eV, but with an ε₂ of 52 that is too damped to count as a plasmon. The lowest zero that is sharp, or has little loss, is the plasmon at 13.33 eV.", "Up to 8 eV, the mean ε₂ of the transitions between bands has local peaks of 53 at 0.8 eV and 14 at 4.2 eV. It is already over 1 at 0.3 eV, the lowest energy that is looked at, so no onset is given. A clear window, in which it stays under 1 just above the plasmon, is looked for only where the plasmon lies under 5 eV.", "At 633 nm, by axis, ε is −1.2 + 13i along b, −1.2 + 13i along a and 1.3 + 17i along c.", "The absorption of a small sphere of it in water has no strong, clear peak between 0.5 and 5 eV, but rises to 48 μm² per μm³ by 5 eV. The sphere's plasmon needs ε₁ near −3.5 and a small ε₂.", "From 1.62 eV to 2.13 eV, ε₁ is negative for one polarisation and positive for another, and that is the widest of several such stretches. But to count as hyperbolic it has to be larger in size than ε₂ in both, and no such range is 0.05 eV wide. Within that stretch it comes nearest at 1.75 eV, where ε is −2.9 + 14i along b and 3.3 + 16i along c.", "r²SCAN puts the filled d bands of Cu too high, so any transitions from them begin too low, in a true metal by some tenths of an eV. These are the figures of the magnetic order that is given, and can change much with that order. The plasma energy and colour can be far off if the moments are false. Its magnetic order, with its orbitals, has less symmetry than the structure, and so adds to any difference between polarisations. Domains, or warmth, would average that part out.", "The order of its spins splits polarisations that the structure makes alike, so its contrast between polarisations and any hyperbolic range may owe something to that order, and aren't given as values."]}, "run_times": {"this_property": ["r²SCAN single point with independent-particle optics (8 atoms, 1,728 k-points, 121 bands, k·p interpolation between the k-points, spin-polarised): 2.4 min on 16 vCPUs (AMD EPYC)."]}}